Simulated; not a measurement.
{"formula": "Al2Te5", "space_group": "C2/m", "property": "Seebeck coefficient against doping and temperature", "of": {"carriers": "electrons"}, "method": {"name": "Boltzmann equation at a constant relaxation time, on r²SCAN's bands with spin–orbit coupling and without rVV10", "program": "The DFT code and BoltzTraP2 26.3.1"}, "notes": ["BoltzTraP2 interpolated the bands from 494 k-points that symmetry leaves distinct, and misses further points near the edges by about 2 meV.", "Each mass is that of one parabolic band with as many electrons and the same conductivity or Seebeck coefficient. Those are of the electrons alone, and count the undoped crystal's own among them.", "The values without an axis are for grains of all orientations side by side. In so low a symmetry the axes are the conductivity's principal ones, which are found anew at each doping and temperature.", "While one sign of carrier conducts, the coefficient depends on how the relaxation time changes with energy, and not on its length. The second set of values has scattering in proportion to the density of states, which in doped crystals missed measurements by more, nearly always falling short, and sometimes had the wrong sign.", "Doping only moves the Fermi level in the static crystal's bands, which is crude at 10²¹ per cm³. Phonon drag and polarons are left out, and whether the crystal can be so doped or so heated isn't calculated.", "The remaining notes are on the crystal's structure and ground state.", "Without spin–orbit coupling, a narrow gap in r²SCAN+rVV10 of a compound of Sb, Te, Hg or Tl can be too wide as well as too narrow."], "caution": "Some of these results are doubtful; see the notes after them.", "structure": {"cell": {"a": 13.705, "b": 4.168, "c": 9.945, "beta": 126.79}, "sites": [["Al", "4i", 0.3726, 0, 0.5972], ["Te", "2a", 0, 0, 0], ["Te", "4i", 0.182, 0, 0.607], ["Te", "4i", 0.4116, 0, 0.1242]], "relaxed_in": "r²SCAN+rVV10", "starting_structure": "a calculated one from the Materials Project"}, "values": {"net_doping_per_cm3": [1e+18, 1e+19, 1e+20, 1e+21], "seebeck_coefficient_microvolt_per_K": {"300 K": [-440, -247, -94, -44], "600 K": [-546, -350, -175, -81], "900 K": [-609, -426, -242, -114]}, "seebeck_coefficient_with_scattering_by_density_of_states_microvolt_per_K": {"300 K": [-389, -199, -45, 29], "600 K": [-474, -278, -97, 12], "900 K": [-527, -334, -146, -14]}, "seebeck_coefficient_by_axis_microvolt_per_K": {"best conducting": {"300 K": [-448, -255, -104, -36], "600 K": [-558, -362, -185, -71], "900 K": [-616, -432, -246, -104]}, "second": {"300 K": [-422, -228, -68, -68], "600 K": [-514, -318, -151, -108], "900 K": [-598, -412, -240, -138]}, "third": {"300 K": [-471, -276, -107, -42], "600 K": [-567, -369, -172, -80], "900 K": [-592, -424, -226, -119]}}, "conductivity_over_relaxation_time_1e18_per_ohm_m_s": {"300 K": [0.058, 0.57, 5.3, 32], "600 K": [0.052, 0.51, 4.8, 30], "900 K": [0.044, 0.43, 4.0, 28]}, "conductivity_over_relaxation_time_by_axis_1e18_per_ohm_m_s": {"best conducting": {"300 K": [0.097, 0.98, 9.8, 68], "600 K": [0.095, 0.95, 9.3, 62], "900 K": [0.085, 0.83, 7.9, 55]}, "second": {"300 K": [0.062, 0.6, 4.5, 23], "600 K": [0.045, 0.44, 3.6, 23], "900 K": [0.034, 0.33, 3.0, 23]}, "third": {"300 K": [0.013, 0.14, 1.6, 4.9], "600 K": [0.015, 0.15, 1.5, 5.7], "900 K": [0.013, 0.13, 1.2, 6.0]}}, "undoped_seebeck_coefficient_microvolt_per_K": {"600 K": -166, "900 K": -148}, "undoped_seebeck_coefficient_with_scattering_by_density_of_states_microvolt_per_K": {"600 K": -722, "900 K": -490}, "undoped_seebeck_coefficient_by_axis_microvolt_per_K": {"best conducting": {"600 K": -180, "900 K": -177}, "second": {"600 K": -377, "900 K": -166}, "third": {"600 K": 231, "900 K": 20}}, "undoped_conductivity_over_relaxation_time_1e18_per_ohm_m_s": {"600 K": 0.00011, "900 K": 0.008}, "undoped_conductivity_over_relaxation_time_by_axis_1e18_per_ohm_m_s": {"best conducting": {"600 K": 0.00019, "900 K": 0.015}, "second": {"600 K": 7.6e-05, "900 K": 0.0057}, "third": {"600 K": 4.7e-05, "900 K": 0.0032}}, "undoped_carriers_of_each_sign_per_cm3": {"600 K": 1200000000000000.0, "900 K": 1.1e+17}, "fermi_level_above_the_conduction_band_bottom_eV": {"300 K": [-0.07, 0.0, 0.11, 0.33], "600 K": [-0.2, -0.07, 0.07, 0.31], "900 K": [-0.36, -0.18, 0.02, 0.28]}, "conductivity_mass_in_electron_masses": {"300 K": [0.49, 0.49, 0.53, 0.88], "600 K": [0.55, 0.55, 0.59, 0.93], "900 K": [0.65, 0.66, 0.7, 1.0]}, "seebeck_mass_in_electron_masses": {"300 K": [0.66, 0.66, 0.72, 1.5], "600 K": [0.75, 0.76, 0.83, 1.4], "900 K": [0.91, 0.92, 0.99, 1.4]}, "highest_power_factor_over_relaxation_time_1e10_W_per_m_K2_s": {"300 K": 6.3, "600 K": 20, "900 K": 37}, "doping_at_that_power_factor_per_cm3": {"300 K": 1e+21, "600 K": 1e+21, "900 K": 1e+21}, "seebeck_coefficient_at_that_power_factor_microvolt_per_K": {"300 K": -44, "600 K": -81, "900 K": -114}, "with_a_coefficient_of_at_least_100_microvolt_per_K": {"highest_power_factor_over_relaxation_time_1e10_W_per_m_K2_s": {"300 K": 4.7, "600 K": 18}, "doping_at_that_power_factor_per_cm3": {"300 K": 9e+19, "600 K": 5e+20}, "seebeck_coefficient_at_that_power_factor_microvolt_per_K": {"300 K": -101, "600 K": -101}}, "gap_of_these_bands_eV": 1.16}, "ground_state": {"method": "r²SCAN+rVV10", "program": "dft", "energy_above_hull_meV_per_atom": 0, "magnetic_order": "none"}, "notes_on_the_results": {"notes": ["The undoped crystal's own electrons and holes change the coefficient by 10 μV/K or more up to 10¹⁸ per cm³ at 900 K, and the second set's often at heavier doping and lower temperature too. Those values hang on the gap, and on giving electrons and holes the same relaxation time. r²SCAN usually makes a gap too narrow. HSE06 gives these bands a gap of 1.38 eV.", "The bands have a gap of 1.16 eV, against a gap of 1.19 eV without spin–orbit coupling.", "Within 0.3 eV of their bottom, the conduction bands have minima at the zone-boundary point k = (1, 0, −0.5) (one valley) and at the zone-boundary point k = (1, 0, 0) (one valley, 0.26 eV higher). Here k is in the reciprocal axes of the conventional cell. Valleys with a barrier of under 15 meV between them count as one.", "The undoped values hang on the gap, and the coefficient above all on the assumption that electrons and holes have the same relaxation time. At 600 K they hold only for a perfect crystal, since a real one's defects can outnumber so few carriers. At 600 K the coefficient can be tens of μV/K off, since the sums count no state over 18 kT from the Fermi level. At 300 K the gap is too wide for the sums to give them.", "The highest power factor is sought among the dopings of 10¹⁷ to 10²¹ per cm³ that give the coefficient the carriers' own sign, and leave the Fermi level within 0.5 eV of the gap. At 300, 600 and 900 K it is still rising at one of those limits. At 300 and 600 K its coefficient is under 100 μV/K in size, so the carriers' own conduction of heat would leave a poor thermoelectric."], "on_the_method": {"known_error": "In our only tests with gaps over 1 eV in r²SCAN, on three oxides and TiCoSb, whose gaps reach 2.2 eV, it fell short of all 14 measured coefficients, typically by a third."}}, "run_times": {"this_property": ["r²SCAN single point, 2 runs (7 atoms): 9 s (48 k-points) and 14 s (180 k-points) on 4 vCPUs (AMD EPYC).", "r²SCAN single point with band energies, 3 runs (7 atoms, 48 k-points): from 9 s (bands at 10 k-points) to 16 s (bands at 61 k-points) on 4 vCPUs (AMD EPYC), summing to 40 s.", "r²SCAN+SOC single point with band energies, 3 runs (7 atoms, 48 k-points): from 18 s (bands at 55 k-points) to 49 s (bands at 216 k-points) on 16 vCPUs (AMD EPYC), summing to 1.9 min.", "BoltzTraP2, band interpolation and Boltzmann transport (7 atoms, 7 bands, 494 irreducible k-points): 6 s on 4 vCPUs (AMD EPYC).", "BoltzTraP2, band interpolation and search for valleys (7 atoms, 7 bands, 494 irreducible k-points): 5 s on 4 vCPUs (AMD EPYC).", "Together these used 35 vCPU-minutes."]}}